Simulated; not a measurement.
{"formula": "HfZr2Ni4Bi2Sb2", "space_group": "I-42m", "property": "spin–orbit splittings at the band edges", "method": {"name": "r²SCAN with spin–orbit coupling", "program": "dft", "known_error": "In our tests on 11 semiconductors with no atom heavier than tellurium, r²SCAN's split-off energies were typically 5% under the measured ones (in Carrier and Wei, arXiv:cond-mat/0403409), while its gaps are usually too narrow, and its spin splittings have had only one test against measurement (Sakano et al., arXiv:1205.3005)."}, "notes": ["The bands, and so the gap, were made self-consistent with spin–orbit coupling, with no atom moved.", "Coordinates of k are in the reciprocal axes of the conventional cell.", "The remaining notes are on the crystal's structure and ground state.", "Without spin–orbit coupling, the gap in r²SCAN of a compound of Pb, Bi or Po can be far wider than the real one, as it is in PbTe and Bi₂Te₃."], "caution": "Some of these results are doubtful; see the notes after them.", "values": {"r²SCAN_gap_without_the_coupling_eV": 0.5, "r²SCAN_gap_with_the_coupling_eV": 0.48, "valence_top_at": "near k = (0.52, 0.47, 0.01)", "conduction_bottom_at": "zone-boundary point k = (0, 0, 1)", "valence_spin_splitting_meV": 44, "valence_spin_splitting_coefficient_α_eV_Å": 0.59, "conduction_spin_splitting_meV": 0, "conduction_spin_splitting_coefficient_α_eV_Å": 0.1}, "structure": {"cell": {"a": 6.109, "c": 12.193}, "sites": [["Hf", "2a", 0, 0, 0], ["Zr", "4d", 0, 0.5, 0.25], ["Ni", "8i", 0.2371, 0.2371, 0.1327], ["Bi", "4c", 0, 0.5, 0], ["Sb", "4e", 0, 0, 0.2616]], "relaxed_in": "r²SCAN", "starting_structure": "a calculated one from the Open Quantum Materials Database"}, "ground_state": {"method": "r²SCAN", "program": "dft", "energy_above_hull_meV_per_atom": 0, "magnetic_order": "none"}, "notes_on_the_results": {"notes": ["In so narrow a gap the coupling may have inverted the bands, which this calculation doesn't check.", "Without the coupling, the conduction edge at the zone-boundary point k = (0, 0, 1) has three levels within 165 meV. With it, the second pair of levels there lies 129 meV higher than the first, and the third 190 meV higher. The closest fit to one threefold level has a split-off energy of 74 meV, with the reverse of the coupling's sign in p orbitals. That doesn't count as a value, since the fit misses one of the levels by 10 meV.", "Without the coupling, the valence edge isn't a threefold level that lies clear of the other bands, so it gets no split-off energy.", "Spins at the valence edge: the band's two branches lie 44 meV apart. The edge lies 0.039 Å⁻¹ from the zone-boundary point k = (0.5, 0.5, 0), where time reversal makes them meet, and 10 meV higher than the band there. Near that point they part by 2αk, with a linear coefficient α of 0.59 eV Å along [1 −1 0], 0.09 along [1 1 0], and next to nothing at right angles to both. The spins keep mostly to one axis, along [1 1 0]. Their component along it makes up 98% of their squared length, with each direction of k weighted by its splitting squared. The points that are equivalent to it, or nearly, have other axes, and over them all the share is 50%. Rashba's pattern makes up 35% of the spins' squared length, with the same weights.", "Spins at the conduction edge: the band's two branches lie within 1 meV of each other. Near the zone-boundary point k = (0, 0, 1) they part by 2αk, with a linear coefficient α of 0.10 eV Å across [0 0 1] and next to nothing along it. The spins turn the opposite way to k as k goes round the point, in Dresselhaus's pattern. Their component along any one axis makes up at most 50% of their squared length, with each direction of k weighted by its splitting squared. Rashba's pattern makes up 0% of the spins' squared length, with the same weights."]}, "run_times": {"this_property": ["r²SCAN+SOC single point with band energies (11 atoms, 75 k-points, with a search for the band edges over many further k-points): 52 s on 16 vCPUs (AMD EPYC)."]}}